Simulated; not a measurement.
{"formula": "Rb6Au3BrCl2", "space_group": "C2/m", "property": "relaxed structure and formation energy", "method": {"name": "r²SCAN+rVV10", "program": "our DFT code"}, "notes": ["A learned potential took the relaxation's first steps, and DFT finished it. No distortion of lower symmetry was looked for, except any that an order of spins or orbitals brings, so the crystal may be unstable against one.", "The values with spin–orbit coupling rest on a further run, with no atom moved. All the others leave it out. In our tests on six compounds, our DFT code and VASP differed by 0.01 eV per atom on average in the coupling's effect on the formation energy.", "The hull is built from a list of measured and predicted phases of these elements, in the same method. Most of those were relaxed by a learned potential and then loosely by DFT, which in a few left the potential's cell as it was.", "In our tests the cohesive energies of 22 transition metals missed by 0.4 eV per atom on average, and a compound carries its elements' errors in proportion.", "A label such as Rb1 counts that element's sites, in the structure's order.", "The formation energy is relative to bcc Rb, fcc Au, solid Br₂ and Cl₂ molecules.", "Our list of phases has no other structure of this formula, so none was compared.", "In our tests on compounds of Rh, Ir, Pd, Pt or Au with oxygen or a halogen, the gap in r²SCAN+rVV10 was typically 30 to 50% narrower than HSE06's, which may itself be too wide."], "values": {"formation_energy_eV_per_atom": -1.157, "energy_above_hull_meV_per_atom": 64, "cohesive_energy_eV_per_atom": 2.87, "band_gap_eV": 3.02, "gap_is_direct": false, "least_direct_gap_eV": 3.28, "density_g_per_cm3": 4.52, "volume_Å3_per_atom": 38.43, "magnetic_order": "none", "formation_energy_with_spin_orbit_eV_per_atom": -1.122, "band_gap_with_spin_orbit_eV": 2.99, "least_direct_gap_with_spin_orbit_eV": 3.18, "dimensions_of_bonding": 3, "is_polar": false, "nearest_neighbours_Å": {"Rb–Cl": 3.28, "Rb–Br": 3.37, "Rb–Au": 3.38}, "neighbours": {"Rb1": "2 Cl at 3.31 Å, 1 Br at 3.39 Å and 3 Au (1 at 3.41 and 2 at 3.45 Å)", "Rb2": "3 Cl (1 at 3.28 and 2 at 3.30 Å) and 3 Au at 3.44 Å", "Rb3": "1 Cl at 3.30 Å, 2 Br at 3.37 Å and 3 Au (2 at 3.38 and 1 at 3.43 Å)", "Au1": "6 Rb (4 at 3.38 and 2 at 3.44 Å) [octahedron, angles 86 to 94°]", "Au2": "6 Rb at 3.41 to 3.45 Å [octahedron, angles 86 to 93°]", "Br": "6 Rb (4 at 3.37 and 2 at 3.39 Å) [BrRb₆ octahedron]", "Cl": "6 Rb (1 at 3.28, 3 at 3.30 and 2 at 3.31 Å) [ClRb₆ octahedron]"}, "lowest_mixture_of_other_formulas": [{"formula": "RbAu", "space_group": "Cmcm", "share_of_atoms": 0.5, "formation_energy_eV_per_atom": -0.26, "structure_is_from": "Alexandria"}, {"formula": "RbCl", "space_group": "Pm-3m", "share_of_atoms": 0.333, "formation_energy_eV_per_atom": -2.282, "structure_is_from": "the Materials Project"}, {"formula": "RbBr", "space_group": "Pm-3m", "share_of_atoms": 0.167, "formation_energy_eV_per_atom": -1.985, "structure_is_from": "the Materials Project"}], "energy_above_that_mixture_meV_per_atom": 64}, "structure": {"cell": {"a": 20.914, "b": 4.734, "c": 9.624, "beta": 104.58}, "sites": [["Rb", "4i", 0.1675, 0, 0.5935], ["Rb", "4i", 0.1698, 0, 0.0741], ["Rb", "4i", 0.4949, 0, 0.2482], ["Au", "2a", 0, 0, 0], ["Au", "4i", 0.3358, 0, 0.6697], ["Br", "2c", 0, 0, 0.5], ["Cl", "4i", 0.3321, 0, 0.1658]], "relaxed_in": "r²SCAN+rVV10", "before_relaxation": {"source": "a calculated one from the Alexandria database", "space_group": "C2/m", "cell": {"a": 21.537, "b": 4.885, "c": 9.916, "beta": 104.3}, "sites": [["Rb", "4i", 0.1667, 0, 0.5947], ["Rb", "4i", 0.1704, 0, 0.0729], ["Rb", "4i", 0.4951, 0, 0.2498], ["Au", "2a", 0, 0, 0], ["Au", "4i", 0.3346, 0, 0.669], ["Br", "2c", 0, 0, 0.5], ["Cl", "4i", 0.3322, 0, 0.1655]]}}, "notes_on_the_results": {"notes": ["The RbAu in the mixture lies 20 meV per atom below a measured form, which is in space group Pm-3m (COD 1517938).", "The RbCl in the mixture lies 5 meV per atom below its usual form, which is in space group Fm-3m (COD 9009736).", "The RbBr in the mixture lies 3 meV per atom below its usual form, which is in space group Fm-3m (COD 9009737).", "No moments survive from a start with parallel spins.", "The band gap is indirect, from a point near k = (0.46, 0.33, 0.26) to the zone-boundary point k = (1, 0, −0.5). The least direct gap lies at the zone-boundary point k = (0.5, 0.5, −0.5). Here k is in the reciprocal axes of the conventional cell."], "on_the_method": {"known_error": "On compounds with a large volume per atom in our tests, it missed measured formation enthalpies by 0.06 eV per atom and volumes by 1.7% on average. Its competing phases and elements may have used any of our builds. Put on one zero, their energies agreed within 0.13 meV per atom in nine of ten, but about one magnetic run in fifty ended in another state."}}, "run_times": {"relaxation_and_ground_state": ["The learned potential PET-MAD, first guess at the structure, which DFT may not use (12 atoms): 11 s on 4 vCPUs (Intel Xeon).", "Our DFT code, r²SCAN+rVV10 single point, 2 runs (12 atoms): 7 s (15 k-points) and 20 s (24 k-points, spin-polarised) on 4 vCPUs (Intel Xeon).", "Our DFT code, r²SCAN+rVV10 relaxation, 2 runs (12 atoms): 9 s (24 k-points, 6 steps) and 14 s (96 k-points, 2 steps) on 16 vCPUs (Intel Xeon).", "Our DFT code, r²SCAN+rVV10 single point with band energies, 2 runs (12 atoms, 24 k-points): 12 s (bands at 55 k-points) and 16 s (bands at 76 k-points) on 16 vCPUs (Intel Xeon).", "Our DFT code, r²SCAN+rVV10 single point with band energies (12 atoms, 24 k-points, bands at 11 k-points): 10 s on 4 vCPUs (Intel Xeon).", "Our DFT code, r²SCAN+rVV10+SOC single point with band energies (12 atoms, 15 k-points, bands at 11 k-points): 18 s on 16 vCPUs (Intel Xeon).", "Together these used 22 vCPU-minutes."]}}